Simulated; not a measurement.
{"formula": "KPuSe4", "space_group": "P4/nbm", "property": "electric field gradients and quadrupole couplings", "method": {"name": "r²SCAN+rVV10", "program": "dft", "known_error": "In our tests on 74 crystals, none a known magnet or with a U, 83 quadrupole couplings lay typically 10% from the measured ones, but small ones can be far off, and in four salts with nearly degenerate d orbitals Fe's Mössbauer splittings were mostly 1.6 to 3 times too large."}, "notes": ["The gradients are for atoms at rest. Vzz is the tensor's principal value of largest size. A coupling is the size of eQVzz/h, for the isotope's tabulated quadrupole moment Q (Stone, IAEA, INDC(NDS)-0833, 2021).", "Spin–orbit coupling is left out, which can move the gradients at and beside Pu. In our tests it moved some heavy elements' by next to nothing, and Bi's in Bi₂Se₃ by over half.", "The gradients are those of the magnetic state, whose order, uneven filling of the orbitals or slight distortion can give a site a gradient or an asymmetry that the structure's symmetry forbids. Where it makes a site's atoms differ, the largest is given. An NQR line leaves out the hyperfine field of that order, which would split it.", "The remaining notes are on the crystal's structure and ground state.", "A partly filled 5f shell has several states in r²SCAN, and a calculation can end in one that is up to 0.1 eV per atom above the lowest, with another gap and another ranking of the magnetic orders.", "r²SCAN puts the filled 5f levels of plutonium too high and the empty ones too low, so the real gap may be much wider than r²SCAN's.", "The ground state's band edges weren't searched for again with spin–orbit coupling, so its gap with that may be too wide. The ground state's two gaps alone don't show whether spin–orbit coupling has inverted the bands.", "With spin–orbit coupling a gap in r²SCAN+rVV10 is usually too narrow, unless the bands are inverted, so it needn't be nearer the real one than the gap without.", "r²SCAN+rVV10 can choose the wrong magnetic order, or give one to a crystal that really has none."], "caution": "The crystal's structure or ground state is in some doubt; see the notes after the results.", "structure": {"origin_choice": 2, "cell": {"a": 6.301, "c": 8.214}, "sites": [["K", "2a", 0.25, 0.25, 0], ["Pu", "2b", 0.25, 0.25, 0.5], ["Se", "8m", 0.1154, 0.8846, 0.2863]], "relaxed_in": "r²SCAN+rVV10", "starting_structure": "a calculated one from the Alexandria database"}, "values": {"sites": {"K": {"Vzz_1e21_V_per_m2": -0.82, "asymmetry": 0.02, "Vzz_axis": "along c", "isotope": "39K", "quadrupole_coupling_size_MHz": 1.2, "highest_NQR_line_MHz": 0.599}, "Pu": {"Vzz_1e21_V_per_m2": null}, "Se": {"Vzz_1e21_V_per_m2": 53.8, "asymmetry": 0.14}}}, "ground_state": {"method": "r²SCAN+rVV10", "program": "dft", "energy_above_hull_meV_per_atom": 6, "magnetic_order": "antiferromagnetic", "kind_of_order_is_decided_in_this_method": false}, "notes_on_the_results": {"notes": ["In 10²¹ V/m², Vzz comes out as +17.6 (asymmetry 0.57) at Pu. That isn't given as a value, since the f shell may be partly filled, and this calculation can't be relied on for which of its orbitals are filled.", "The remaining notes are on the crystal's structure and ground state.", "The ground state's moments on plutonium are the spins alone, without the orbital moments that spin–orbit coupling brings. The real moments on plutonium, and their order, may be quite different, or they may vanish.", "The magnetic order is undecided, since the lowest states are too close to rank with confidence.", "The gap depends on the order: in r²SCAN+rVV10 and on the same k-points, another state, with a net moment of 5.0 μB per formula unit, has a gap that is 0.17 eV narrower.", "In its magnetic order, a distortion shifts atoms by up to 0.02 Å, which is averaged out in the structure that is given."]}, "run_times": {"this_property": ["r²SCAN+rVV10 single point with electric field gradients (24 atoms, 54 k-points, spin-polarised): 9.9 min on 16 vCPUs (Intel Xeon)."]}}